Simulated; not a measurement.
{"formula": "C10H10O6", "space_group": "P-1", "property": "spin–orbit splittings at the band edges", "method": {"name": "r²SCAN with spin–orbit coupling", "program": "dft", "known_error": "In our tests on 11 semiconductors with no atom heavier than tellurium, r²SCAN's split-off energies were typically 5% under the measured ones (in Carrier and Wei, arXiv:cond-mat/0403409), while its gaps are usually too narrow, and its spin splittings have had only one test against measurement (Sakano et al., arXiv:1205.3005)."}, "notes": ["The bands, and so the gap, were made self-consistent with spin–orbit coupling, with no atom moved.", "The crystal has an inversion, which with time reversal keeps every level twofold, so no band's spins are split.", "Coordinates of k are in the reciprocal axes of the conventional cell.", "The remaining notes are on the crystal's structure and ground state.", "In a crystal of molecules, the gap in r²SCAN+rVV10 was typically 35 to 45% narrower than by G₀W₀ in our tests."], "values": {"r²SCAN_gap_without_the_coupling_eV": 3.56, "r²SCAN_gap_with_the_coupling_eV": 3.56, "valence_top_at": "Γ", "conduction_bottom_at": "zone-boundary point k = (0, 0, 0.5)", "valence_spin_splitting_meV": 0, "valence_spin_splitting_coefficient_α_eV_Å": 0, "conduction_spin_splitting_meV": 0, "conduction_spin_splitting_coefficient_α_eV_Å": 0}, "structure": {"cell": {"a": 6.318, "b": 6.768, "c": 6.662, "alpha": 103.05, "beta": 115.58, "gamma": 107.34}, "sites": [["C", "2i", 0.0269, 0.2081, 0.1295], ["C", "2i", 0.0692, 0.2988, 0.6593], ["C", "2i", 0.1485, 0.5377, 0.8145], ["C", "2i", 0.2169, 0.9558, 0.0752], ["C", "2i", 0.2429, 0.1628, 0.2045], ["H", "2i", 0.2176, 0.0919, 0.6262], ["H", "2i", 0.2329, 0.5557, 1.0039], ["H", "2i", 0.304, 0.6539, 0.8054], ["H", "2i", 0.3882, 0.9259, 0.139], ["H", "2i", 0.4318, 0.2889, 0.3655], ["O", "2i", 0.0718, 0.4183, 0.2665], ["O", "2i", 0.158, 0.8396, 0.5015], ["O", "2i", 0.2728, 0.2574, 0.7211]], "relaxed_in": "r²SCAN+rVV10", "starting_structure": "a measured one from the Crystallography Open Database"}, "ground_state": {"method": "r²SCAN+rVV10", "program": "dft", "energy_above_hull_meV_per_atom": 212, "magnetic_order": "none"}, "notes_on_the_results": {"notes": ["Without the coupling, neither edge is a threefold level that lies clear of the other bands, so no split-off energy is given.", "The remaining notes are on the crystal's structure and ground state.", "Its volume ends 8% smaller than in the measured structure from which it began. The calculation leaves out thermal and zero-point expansion."]}, "run_times": {"this_property": ["r²SCAN single point, 2 runs (26 atoms): 7 s (6×6×6 k-mesh) and 10 s (4×4×4 k-mesh) on 16 vCPUs.", "r²SCAN single point with band energies, 2 runs (26 atoms, 4×4×4 k-mesh): 4 s (bands at 36 k-points) and 5 s (bands at 160 k-points) on 16 vCPUs (AMD EPYC).", "r²SCAN+SOC single point with band energies (26 atoms, 4×4×4 k-mesh, with a search for the band edges over many further k-points): 9 s on 16 vCPUs (AMD EPYC).", "Together these used 9.3 vCPU-minutes."]}}